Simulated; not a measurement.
{"formula": "K3NaNp2Se6", "space_group": "C2/m", "property": "Mössbauer parameters", "of": {"nucleus": "237Np"}, "method": {"name": "r²SCAN+rVV10", "program": "dft", "known_error": "In our tests its isomer shifts missed 6 measured ones by 6 mm/s on average, of a range of 92."}, "notes": ["The parameters are for atoms at rest. They are calculated with harder PAW data than usual. Velocities are for the γ ray of 59.54 keV. The coupling is eQVzz, for the ground level's tabulated quadrupole moment Q of +3886 mb (Stone, IAEA, INDC(NDS)-0833, 2021).", "The isomer shift is against NpAl₂, from the density at the nucleus by a straight line that is fitted to the measured shifts of 6 sites. So few sites, of which only one is in a metal, make the known error itself unsure. The one of Np(VI) was missed by 16 mm/s when it was left out of the fit. We haven't compared this nucleus's calculated couplings with measured ones.", "Spin–orbit coupling is left out, which can move the gradients at and beside Np. In our tests it moved some heavy elements' by next to nothing, and Bi's in Bi₂Se₃ by over half.", "The gradients are those of the magnetic state, whose order, uneven filling of the orbitals or slight distortion can give a site a gradient or an asymmetry that the structure's symmetry forbids.", "The remaining notes are on the crystal's structure and ground state.", "A partly filled 5f shell has several states in r²SCAN, and a calculation can end in one that is up to 0.1 eV per atom above the lowest, with another gap and another ranking of the magnetic orders.", "The ground state's moments on neptunium are the spins alone, without the orbital moments that spin–orbit coupling brings. The real moments on neptunium, and their order, may be quite different, or they may vanish.", "r²SCAN puts the filled 5f levels of neptunium too high and the empty ones too low, so the real gap may be much wider than r²SCAN's.", "With spin–orbit coupling a gap in r²SCAN+rVV10 is usually too narrow, so it needn't be nearer the real one than the gap without.", "r²SCAN+rVV10 can choose the wrong magnetic order, or give one to a crystal that really has none."], "caution": "The crystal's structure or ground state is in some doubt; see the notes after the results.", "structure": {"cell": {"a": 7.355, "b": 12.734, "c": 7.889, "beta": 108.02}, "sites": [["K", "2a", 0, 0, 0], ["K", "4g", 0, 0.3424, 0], ["Na", "2d", 0, 0.5, 0.5], ["Np", "4h", 0, 0.1675, 0.5], ["Se", "4i", 0.2148, 0, 0.7053], ["Se", "8j", 0.2479, 0.3222, 0.7095]], "relaxed_in": "r²SCAN+rVV10", "starting_structure": "a calculated one from the Alexandria database"}, "values": {"sites": {"Np": {"isomer_shift_mm_per_s": 1, "quadrupole_coupling_mm_per_s": null}}}, "ground_state": {"method": "r²SCAN+rVV10", "program": "dft", "energy_above_hull_meV_per_atom": 0, "magnetic_order": "antiferromagnetic"}, "notes_on_the_results": {"notes": ["At Np the calculation gives a quadrupole coupling eQVzz of +19.25 mm/s, from Vzz = +9.84 at 56° to its shortest bond (to Se) and η = 0.49, with Vzz in 10²¹ V/m².", "No quadrupole coupling is given as a value, since the f shell may be partly filled, and this calculation can't be relied on for which of its orbitals are filled.", "No hyperfine field is given, since at Np it usually comes mostly from the 5f electrons' orbital moment, which needs spin–orbit coupling.", "The remaining notes are on the crystal's structure and ground state.", "The ground state's band edges weren't searched for again with spin–orbit coupling, so its gap with that may be too wide."]}, "run_times": {"this_property": ["r²SCAN+rVV10 single point with electric field gradients (24 atoms, 60 k-points, spin-polarised, 800 eV cutoff): 32 min on 16 vCPUs (Intel Xeon)."]}}